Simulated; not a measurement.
{"material": "amorphous Ta₀.₉Ca₀.₁O₂.₃₅ on GaN", "family": "amorphous insulators on GaN and silicon carbide", "design": {"channel": "GaN", "host": "Ta", "guest": "Ca", "share": 0.1, "nitrogen": 0}, "what": "one cell of amorphous Ta₀.₉Ca₀.₁O₂.₃₅", "formula": "Ca3Ta26O68", "method": "Quenched from the melt with the learned potential PET-MAD, which also gave the vibrations, and relaxed with its cell in r²SCAN (our DFT code). The gap with vibrations is from one snapshot, so its difference from the gap at rest is noisy. A gap is at Γ. It passes over one filled level for every 20 anions, and up to as many empty ones that are spread over fewer than ten atoms. The optical permittivity is from r²SCAN in VASP.", "check_against_measurements": {"summary": "Barriers for holes were compared with 18 photoemission values from three groups, mostly of simple oxides on GaN. A change of insulator within one group's values was 0.63 eV off, against 1.03 eV for predicting no change, but among the metal oxides alone it was hardly better than predicting no change. Barriers for electrons failed the same check (1.6 eV off, no better than no change), and oxynitrides, the interface's own dipole and the other properties are unchecked.", "properties": {"barrier for holes": {"bar": "missed, with an error in a change of 0.63 eV, where 0.5 was allowed and predicting no change gives 1.03", "least_change_taken_as_resolved": "0.65 eV"}}, "failed": {"barrier for electrons": "an error in a change of 1.63 eV, against a bar of 0.50 and 1.60 for predicting no change"}}, "known_limit": "Against 12 measured cases on GaN and SiC, ten of this method's conduction edges were within about 0.8 eV, as often high as low. MgO's was about 3 eV too low, and that of an oxide of Al and Ti 1.5 eV too high. So a change in the barrier for electrons between insulators was no better than predicting none.", "caveats": ["By our own rule, a cell is partly crystallised if its cations' strongest Bragg peak is over half a perfect crystal's. Glassy ones have 0.15 to 0.4 of it, and some lie between.", "The hybrid's gaps of these glasses can miss those of real films by about 2 eV either way. Silica's is 9.9 eV against a measured 8.9 (Afanas'ev and Stesmans, 2000), and MgO's barriers on GaN are 2.3 eV for holes and 0.1 for electrons, against a measured 1.2 and 2.8 (Supardan and colleagues, 2019)."], "quench_ps": 13.8, "partly_crystallised": false, "density_g_cm3": 6.312, "optical_permittivity_zz": 3.71, "gap_ev": {"r2scan": 3.97, "hse06": 5.027, "dielectric_dependent_pbe0": 5.976, "dielectric_dependent_pbe0_with_vibrations": 5.661}, "cations": {"Ca": {"anions_around": 6.667, "median_bond_angstrom": 2.467}, "Ta": {"anions_around": 5.692, "median_bond_angstrom": 1.984}}, "largest_force_left_ev_angstrom": 0.473, "structure_from_learned_potential": {"lattice_angstrom": [[11.748, 0.0, 0.0], [0.0, 11.748, 0.0], [0.0, 0.0, 11.748]], "sites_fractional": [["O", 0.5385, 0.8026, 0.1903], ["Ta", 0.8533, 0.4088, 0.8522], ["O", 0.5538, 0.0346, 0.6124], ["O", 0.683, 0.9914, 0.9099], ["Ta", 0.1563, 0.2784, 0.4857], ["O", 0.0003, 0.7048, 0.1236], ["O", 0.352, 0.4392, 0.1217], ["O", 0.3024, 0.7381, 0.9925], ["O", 0.1897, 0.376, 0.6065], ["O", 0.155, 1.0, 0.8087], ["O", 0.5661, 0.7745, 0.5114], ["O", 0.109, 0.5872, 0.9923], ["O", 0.5773, 0.2561, 0.7708], ["O", 0.2139, 0.744, 0.1964], ["Ta", 0.192, 0.0367, 0.6555], ["Ta", 0.9916, 0.5384, 0.1136], ["O", 0.8922, 0.5632, 0.2393], ["O", 0.0838, 0.6521, 0.6671], ["Ta", 0.5607, 0.7464, 0.34], ["O", 0.2587, 0.7114, 0.516], ["O", 0.1918, 0.1261, 0.5064], ["O", 0.2572, 0.2569, 0.1694], ["Ta", 0.8871, 0.9486, 0.5929], ["Ta", 0.0291, 0.9556, 0.9039], ["Ta", 0.231, 0.3907, 0.2602], ["O", 0.4671, 0.2296, 0.5446], ["O", 0.5952, 0.0313, 0.1382], ["O", 0.1891, 0.4895, 0.8011], ["O", 0.5974, 0.9275, 0.3707], ["O", 0.4992, 0.6208, 0.0647], ["O", 0.7661, 0.731, 0.1125], ["O", 0.7687, 0.9801, 0.4833], ["Ta", 0.5081, 0.4873, 0.1691], ["Ta", 0.3378, 0.2947, 0.0255], ["O", 0.6222, 0.4268, 0.0799], ["O", 0.7935, 0.279, 0.9284], ["Ta", 0.6176, 0.3159, 0.9154], ["O", 0.7301, 0.7333, 0.3438], ["O", 0.3965, 0.1493, 0.0321], ["Ta", 0.4623, 0.1602, 0.695], ["O", 0.1098, 0.1863, 0.701], ["O", 0.9817, 0.0949, 0.9417], ["O", 0.0842, 0.6589, 0.4037], ["O", 0.143, 0.8954, 0.6089], ["O", 0.4856, 0.3629, 0.2789], ["Ta", 0.661, 0.0502, 0.2777], ["O", 0.4723, 0.0652, 0.8355], ["O", 0.2788, 0.5382, 0.3161], ["O", 0.1202, 0.9097, 0.0376], ["O", 0.5574, 0.5895, 0.2857], ["Ta", 0.1879, 0.3305, 0.7689], ["Ta", 0.8499, 0.7237, 0.2379], ["Ta", 0.9469, 0.2428, 0.6714], ["O", 0.8051, 0.0653, 0.2289], ["O", 0.1544, 0.8592, 0.3872], ["O", 0.7344, 0.7337, 0.8579], ["O", 0.8768, 0.1039, 0.671], ["Ca", 0.2791, 0.0559, 0.1762], ["Ta", 0.1499, 0.7512, 0.0465], ["O", 0.3331, 0.2546, 0.7424], ["Ta", 0.4622, 0.2367, 0.3817], ["O", 0.0879, 0.764, 0.8783], ["Ta", 0.1028, 0.7456, 0.5394], ["Ta", 0.5208, 0.0252, 0.9803], ["O", 0.6098, 0.1783, 0.9903], ["Ta", 0.0375, 0.9569, 0.347], ["Ta", 0.2459, 0.6926, 0.3511], ["O", 0.1023, 0.3411, 0.3467], ["Ca", 0.687, 0.6094, 0.9896], ["Ta", 0.6297, 0.9176, 0.5439], ["Ta", 0.0794, 0.6106, 0.8223], ["O", 0.9292, 0.8626, 0.2751], ["O", 0.3976, 0.7478, 0.3508], ["O", 0.7004, 0.4613, 0.8589], ["O", 0.8278, 0.3477, 0.7001], ["Ta", 0.777, 0.8775, 0.8438], ["O", 0.5356, 0.846, 0.9431], ["O", 0.345, 0.04, 0.6604], ["Ta", 0.4483, 0.7833, 0.0539], ["O", 0.4606, 0.3584, 0.9407], ["O", 0.8829, 0.8943, 0.9655], ["O", 0.3015, 0.3146, 0.3994], ["O", 0.3973, 0.9415, 0.069], ["Ca", 0.8068, 0.0977, 0.0297], ["O", 0.9862, 0.0263, 0.4858], ["O", 0.9328, 0.5575, 0.819], ["O", 0.6183, 0.1851, 0.3523], ["O", 0.9439, 0.8105, 0.5367], ["O", 0.9292, 0.9117, 0.7587], ["O", 0.8928, 0.4695, 0.0125], ["O", 0.7355, 0.8873, 0.6699], ["O", 0.3999, 0.1147, 0.3166], ["O", 0.1082, 0.4469, 0.166], ["O", 0.0134, 0.337, 0.8021], ["O", 0.9916, 0.2762, 0.5252], ["O", 0.1031, 0.0547, 0.2513], ["O", 0.2131, 0.2958, 0.9302]]}, "structure_after_r2scan": {"lattice_angstrom": [[11.709, 0.07, -0.24], [0.07, 11.438, -0.261], [-0.24, -0.261, 11.626]], "sites_fractional": [["O", 0.533, 0.7881, 0.203], ["Ta", 0.8438, 0.4178, 0.8643], ["O", 0.5661, 0.027, 0.6303], ["O", 0.6915, 0.9826, 0.9108], ["Ta", 0.1499, 0.2901, 0.4875], ["O", 0.1046, 0.6837, 0.1764], ["O", 0.3407, 0.4446, 0.1275], ["O", 0.3069, 0.7161, 0.9681], ["O", 0.1937, 0.3771, 0.6215], ["O", 0.1727, 0.0051, 0.8057], ["O", 0.5723, 0.7645, 0.5248], ["O", 0.0838, 0.6058, 0.9854], ["O", 0.5508, 0.2522, 0.7937], ["O", 0.2861, 0.7856, 0.1724], ["Ta", 0.2013, 0.0494, 0.6533], ["Ta", 0.0216, 0.5324, 0.1222], ["O", 0.9216, 0.5592, 0.246], ["O", 0.0885, 0.6481, 0.6532], ["Ta", 0.5437, 0.7332, 0.3539], ["O", 0.2359, 0.7796, 0.4937], ["O", 0.1877, 0.1333, 0.5022], ["O", 0.2618, 0.2471, 0.1801], ["Ta", 0.9071, 0.9608, 0.5801], ["Ta", 0.0467, 0.9669, 0.8994], ["Ta", 0.2592, 0.3989, 0.2757], ["O", 0.4699, 0.216, 0.5566], ["O", 0.6237, 0.0089, 0.1533], ["O", 0.1769, 0.4857, 0.816], ["O", 0.5833, 0.9211, 0.3783], ["O", 0.497, 0.6077, 0.0655], ["O", 0.7735, 0.6924, 0.1092], ["O", 0.7661, 0.9803, 0.4646], ["Ta", 0.5079, 0.4748, 0.1604], ["Ta", 0.334, 0.2833, 0.0422], ["O", 0.6389, 0.4035, 0.1026], ["O", 0.7909, 0.2744, 0.9224], ["Ta", 0.6184, 0.3124, 0.939], ["O", 0.7201, 0.7202, 0.3505], ["O", 0.4132, 0.1457, 0.0406], ["Ta", 0.457, 0.1387, 0.7028], ["O", 0.0859, 0.1846, 0.694], ["O", 0.9942, 0.1069, 0.9463], ["O", 0.0735, 0.6765, 0.3952], ["O", 0.092, 0.9289, 0.5964], ["O", 0.454, 0.3545, 0.2792], ["Ta", 0.6824, 0.0351, 0.302], ["O", 0.4741, 0.0438, 0.8434], ["O", 0.2585, 0.5619, 0.3142], ["O", 0.1351, 0.9158, 0.0393], ["O", 0.545, 0.5722, 0.2921], ["Ta", 0.1698, 0.3203, 0.776], ["Ta", 0.8375, 0.7042, 0.2505], ["Ta", 0.9288, 0.2582, 0.6579], ["O", 0.8321, 0.0585, 0.2533], ["O", 0.137, 0.8898, 0.3164], ["O", 0.7487, 0.7384, 0.8321], ["O", 0.8554, 0.1177, 0.6464], ["Ca", 0.2554, 0.0307, 0.1937], ["Ta", 0.1691, 0.7523, 0.038], ["O", 0.3003, 0.2021, 0.7289], ["Ta", 0.4565, 0.2274, 0.3932], ["O", 0.0978, 0.7719, 0.8685], ["Ta", 0.0865, 0.7554, 0.5366], ["Ta", 0.5307, 0.0147, 0.9922], ["O", 0.622, 0.1686, 0.007], ["Ta", 0.997, 0.986, 0.3014], ["Ta", 0.2214, 0.7327, 0.3267], ["O", 0.1166, 0.3613, 0.3478], ["Ca", 0.6551, 0.653, 0.9629], ["Ta", 0.6368, 0.9126, 0.5439], ["Ta", 0.0713, 0.6129, 0.8115], ["O", 0.9157, 0.8446, 0.2452], ["O", 0.3872, 0.7443, 0.3625], ["O", 0.6901, 0.4667, 0.883], ["O", 0.8143, 0.3647, 0.701], ["Ta", 0.7936, 0.8846, 0.8317], ["O", 0.5425, 0.8295, 0.9689], ["O", 0.3498, 0.0061, 0.6401], ["Ta", 0.4331, 0.7791, 0.0711], ["O", 0.4642, 0.3632, 0.9804], ["O", 0.9033, 0.8959, 0.958], ["O", 0.3083, 0.323, 0.4226], ["O", 0.4006, 0.9447, 0.0716], ["Ca", 0.8217, 0.0992, 0.0394], ["O", 0.9733, 0.0401, 0.4544], ["O", 0.924, 0.5628, 0.8084], ["O", 0.6155, 0.175, 0.3539], ["O", 0.9258, 0.8056, 0.5187], ["O", 0.9438, 0.9345, 0.753], ["O", 0.9171, 0.4606, 0.0118], ["O", 0.7614, 0.893, 0.6564], ["O", 0.3861, 0.1023, 0.3344], ["O", 0.1287, 0.4259, 0.1519], ["O", 0.0032, 0.3383, 0.8024], ["O", 0.9837, 0.2994, 0.5185], ["O", 0.0637, 0.0886, 0.2168], ["O", 0.2186, 0.2784, 0.9269]]}, "run_times": ["r²SCAN and HSE06 on the channel's crystal in our DFT code (4 atoms): 11 s on 16 vCPUs (Intel Xeon).", "melt, quench and vibrations of the glass with PET-MAD, 6 runs (97 atoms): 1,862 to 2,019 s each on 4 vCPUs (AMD EPYC).", "r²SCAN relaxation of the glass in our DFT code, 6 runs (97 atoms): 222 to 972 s each on 16 vCPUs (Intel Xeon).", "levels of the glass in our DFT code, once with HSE06 and twice with dielectric-dependent PBE0, 6 runs (97 atoms): 283 to 725 s each on 16 vCPUs (Intel Xeon).", "melt and quench of the insulator on the channel with PET-MAD, 10 runs (281 atoms): 801 to 2,322 s each on 16 vCPUs (AMD EPYC, Intel Xeon).", "r²SCAN relaxation of the stack in our DFT code, 10 runs (371 atoms): 545 to 1,282 s each on 16 vCPUs (Intel Xeon)."]}